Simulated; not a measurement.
{"series": "The residual resistivity of WC (WC type) with Ti on sites of W", "what_changes": "their number", "about": "These values are gathered from the members' own records, and the series may have further members that aren't given here. A pair of members is compared in the methods that have both. The methods disagree on it if two put it in opposite orders, each by more than any stated margin, and it's otherwise too close to tell if one is within that margin. Signs are counted likewise. A percentage is null where the mean size is within the margin. Agreement between methods doesn't show that they're right.", "quantities": [{"quantity": "the residual resistivity, in µΩ·cm", "methods_and_checks": ["The Kubo–Greenwood formula on plane-wave DFT in VASP, with our own extrapolation from an added scattering rate η to none, in three random supercells of about 200 sites, with their atoms at rest after relaxations by a learned potential and then PBEsol. The cells' scatter leaves a value unsure by several per cent or more, in all the methods alike, so close members' order is unsure. We didn't calculate whether a crystal would hold so much disorder. We compared about 680 of our results with about 3 defects for each 100 sites, in PBEsol, with the dilute limit by another method and program, which they needn't match exactly. In hosts with ample carriers, about 530 defects with no spin gave a median of 0.99 times that limit, with four fifths between 0.78 and 1.22 times, and all between 0.3 and 2.5. Another 70 weak scatterers, whose limit is under 5 µΩ·cm, gave 0.8 to 2.3 times, and 34 that were run with spin 0.2 to 1.9. In semimetals and other hosts with few carriers, 46 gave 0.1 to 3.3 times. That leaves out the cases that we call unresolved and ten whose guests lay in another place, and no larger amount was compared. The functionals share these errors, so their spread is no bound on them. This method narrowly passed its lab check on crystals. r²SCAN (or PBEsol, for three with moments) was off by a factor of 1.32 on average, where our limit for passing is 1.35, against the measured residual resistivities of 21 crystals with 2 to 26% of vacancies or solutes. It gave 0.6 to 1.3 times the measured value, but 3.5 times for one nitride whose perfect crystal is unstable. It put in the right order all ten pairs that differ only in amount, and whose measured values differ by over 20%. None had interstitials or exchanged atoms, and none was of NiAl, TiN, Ru, Mo, Rh or Ir."], "members": [{"member": "2.9 for each 100 of all its sites, which is 6% of its W sites", "note": "In r²SCAN the cells differ so much that the value is over 15% unsure. In r²SCAN, PBEsol and LDA a higher range of η moves the value by over 20%.", "r²SCAN": 34.1, "PBEsol": 32.8, "LDA": 32.5}, {"member": "11.8 for each 100 of all its sites, which is 24% of its W sites", "r²SCAN": 111.0, "PBEsol": 98.7, "LDA": 96.5}], "agreement": {"margin": 2.0, "all methods": {"on_each_member's_sign": {"agree": 2, "disagree": 0}, "on_each_pair's_order": {"agree": 1, "disagree": 0}}, "PBEsol against r²SCAN": {"on_each_member's_sign": {"agree": 2, "disagree": 0}, "on_each_pair's_order": {"agree": 1, "disagree": 0}, "mean_difference": -6.8, "mean_absolute_difference_as_percent_of_the_mean_size": 9.4, "mean_absolute_difference_in_changes_between_members_as_percent_of_their_mean_size": 14.3}, "LDA against r²SCAN": {"on_each_member's_sign": {"agree": 2, "disagree": 0}, "on_each_pair's_order": {"agree": 1, "disagree": 0}, "mean_difference": -8.05, "mean_absolute_difference_as_percent_of_the_mean_size": 11.1, "mean_absolute_difference_in_changes_between_members_as_percent_of_their_mean_size": 16.8}}}]}